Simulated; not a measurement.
{"formula": "CdGa2Se4", "space_group": "I-4", "property": "phonon spectrum", "method": {"name": "harmonic phonons by finite displacements in r²SCAN+rVV10", "program": "The DFT code for the forces and phonopy 4.13 for the interpolation, with our own scripts for the force constants and sums", "known_error": "In our tests of r²SCAN on insulators without moments, the highest optical frequency at Γ, without any longitudinal shift, was typically 1.3% from the measured one (91 crystals) and the entropy at 298 K 1.2% (62), with nine in ten within about 6 and 4%, but one soft polar mode was 30% too low."}, "notes": ["The force constants are from frozen waves at 4 distinct wavevectors, on a superlattice that is at least 11 Å across.", "The LO–TO splitting is from Born charges and ε∞ found by perturbation theory with r²SCAN.", "The optical frequencies at Γ are without the shift of the longitudinal modes.", "The sums over the modes are given whether or not the crystal survives to each temperature, and leave out anharmonicity and thermal expansion.", "An instability between the calculated wavevectors could be missed, as could a weak one to a uniform strain.", "The Debye temperature is that of a Debye spectrum with the same mean frequency, and can lie far from the usual one, which rests on the sound waves.", "The dispersion's lines are in the reciprocal axes of the conventional cell, and run from Γ up to the wave that doubles the primitive cell. A point with * is interpolated, which is least sure for the lowest branches, and can make a real mode imaginary. At ζ = 0 the longitudinal modes have their shift for that direction.", "Wavevectors q are in the reciprocal axes of the conventional cell.", "The remaining notes are on the crystal's structure and ground state.", "The gap in r²SCAN+rVV10 is typically 20 to 30% too narrow, by our tests."], "caution": "The crystal's structure or ground state is in some doubt; see the notes after the results.", "structure": {"cell": {"a": 5.764, "c": 10.745}, "sites": [["Cd", "2a", 0, 0, 0], ["Ga", "2b", 0, 0, 0.5], ["Ga", "2c", 0, 0.5, 0.25], ["Se", "8g", 0.2399, 0.2251, 0.3611]], "relaxed_in": "r²SCAN+rVV10", "starting_structure": "a measured one from the Crystallography Open Database"}, "values": {"has_imaginary_modes": false, "highest_frequency_cm-1": 274, "optical_frequencies_at_gamma_cm-1": [65, 65, 73, 102, 102, 120, 138, 174, 174, 183, 192, 205, 216, 237, 237, 250, 250, 259], "highest_longitudinal_frequency_at_gamma_cm-1": 274, "frequencies_at_zone_boundary_cm-1": {"q = (1/2, 0, 1/2)": [39, 54, 59, 67, 73, 81, 90, 99, 117, 145, 154, 169, 183, 195, 202, 219, 242, 247, 255, 258, 266], "q = (1/2, 1/2, 0)": [40, 46, 53, 58, 65, 72, 84, 98, 126, 158, 166, 173, 179, 192, 205, 221, 239, 247, 248, 258, 266], "q = (0, 0, 1)": [49, 49, 58, 69, 69, 86, 86, 87, 101, 136, 173, 174, 174, 197, 204, 237, 237, 237, 261, 261, 272]}, "dispersion_cm-1": {"(ζ, 0, 0)": {"ζ = 0": [0, 0, 0, 65, 67, 73, 102, 102, 120, 138, 174, 180, 183, 192, 205, 216, 237, 245, 250, 259, 272], "ζ = 1/4*": [29, 35, 45, 60, 71, 74, 95, 99, 121, 138, 170, 170, 190, 192, 203, 215, 239, 247, 253, 257, 270], "ζ = 1/2*": [43, 53, 59, 63, 74, 82, 88, 97, 118, 144, 158, 167, 184, 195, 202, 220, 242, 249, 254, 257, 266], "ζ = 3/4*": [50, 55, 59, 67, 67, 83, 88, 92, 109, 142, 165, 171, 176, 197, 203, 229, 239, 245, 258, 263, 264], "ζ = 1": [49, 49, 58, 69, 69, 86, 86, 87, 101, 136, 173, 174, 174, 197, 204, 237, 237, 237, 261, 261, 272]}, "(ζ, ζ, 0)": {"ζ = 0": [0, 0, 0, 65, 67, 73, 102, 102, 120, 138, 174, 180, 183, 192, 205, 216, 237, 245, 250, 259, 272], "ζ = 1/8*": [20, 26, 34, 64, 66, 74, 98, 99, 122, 138, 172, 173, 187, 194, 204, 216, 237, 246, 252, 258, 271], "ζ = 1/4*": [36, 48, 57, 61, 64, 73, 90, 95, 123, 141, 166, 171, 187, 195, 204, 217, 238, 247, 254, 257, 266], "ζ = 3/8*": [42, 52, 54, 60, 66, 72, 83, 96, 125, 151, 167, 171, 184, 192, 204, 220, 238, 247, 251, 258, 265], "ζ = 1/2": [40, 46, 53, 58, 65, 72, 84, 98, 126, 158, 166, 173, 179, 192, 205, 221, 239, 247, 248, 258, 266]}, "(0, 0, ζ)": {"ζ = 0": [0, 0, 0, 65, 65, 74, 102, 102, 125, 138, 174, 174, 183, 200, 205, 232, 237, 237, 250, 250, 274], "ζ = 1/4*": [18, 18, 28, 65, 65, 72, 100, 100, 121, 140, 174, 174, 184, 192, 209, 232, 237, 237, 252, 252, 274], "ζ = 1/2*": [34, 34, 51, 66, 66, 71, 95, 95, 113, 140, 174, 174, 182, 188, 211, 234, 237, 237, 255, 255, 273], "ζ = 3/4*": [46, 46, 59, 67, 67, 79, 89, 89, 106, 138, 174, 174, 175, 193, 207, 236, 237, 237, 259, 259, 272], "ζ = 1": [49, 49, 58, 69, 69, 86, 86, 87, 101, 136, 173, 174, 174, 197, 204, 237, 237, 237, 261, 261, 272]}}, "density_of_states": {"bin_width_cm-1": 20, "percent_of_modes": [0, 2, 11, 14, 10, 2, 4, 5, 10, 8, 6, 6, 16, 5]}, "mean_frequency_cm-1": 152, "mean_frequency_by_element_cm-1": {"Cd": 101, "Ga": 178, "Se": 153}, "debye_temperature_of_the_mean_frequency_K": 292, "widest_gap_cm-1": 0, "zero_point_energy_meV_per_atom": 28.4, "vibrational_free_energy_meV_per_atom": {"50 K": 27, "100 K": 22, "200 K": 0, "298 K": -34, "600 K": -180, "1000 K": -434}, "vibrational_entropy_J_per_K_mol_atoms": {"50 K": 5.6, "100 K": 14.5, "200 K": 28.2, "298 K": 37.4, "600 K": 54.3, "1000 K": 66.9}, "isochoric_heat_capacity_J_per_K_mol_atoms": {"50 K": 9.0, "100 K": 16.7, "200 K": 22.2, "298 K": 23.6, "600 K": 24.6, "1000 K": 24.8}, "isochoric_specific_heat_at_298_K_J_per_g_K": 0.291, "mean_on_site_force_constant_N_per_m": {"Cd": 91, "Ga": 158, "Se": 132}, "rms_displacement_along_one_axis_at_298_K_Å": {"Cd": 0.124, "Ga": 0.106, "Se": 0.107}, "rms_displacement_along_one_axis_at_0_K_Å": {"Cd": 0.045, "Ga": 0.045, "Se": 0.044}, "rms_displacement_by_axis_at_298_K_Å": {"Cd": {"c": 0.134, "perpendicular to c": 0.119}, "Ga": {"c": 0.102, "perpendicular to c": 0.109}, "Se": {"c": 0.107, "perpendicular to c": 0.107}}}, "measured": ["The measured highest Raman-active phonon that isn't an LO mode is 257 cm⁻¹, at room temperature, by Raman scattering, on a single crystal (Gomis et al., Journal of Applied Physics, 2012).", "A measured frequency includes anharmonicity, which a harmonic one leaves out, and a mode that the measurement doesn't see can lie higher."], "ground_state": {"method": "r²SCAN+rVV10", "program": "dft", "energy_above_hull_meV_per_atom": 0, "magnetic_order": "none"}, "notes_on_the_results": {"notes": ["The zone's boundary is listed only where a wave doubles the cell. The softest mode there has 47% of its kinetic energy on Se, 30% on Cd and 22% on Ga. Cd moves furthest.", "The spectrum has no gap wider than 6 cm⁻¹.", "The remaining notes are on the crystal's structure and ground state.", "Only estimates put some other structures of this formula higher, so one may still be lower. They rest partly on a stored DFT result in the DFT code's r²SCAN+D4, shifted by a fit to the scale of the DFT code's r²SCAN+rVV10, and partly on a structure that a learned potential relaxed, and DFT didn't."]}, "run_times": {"this_property": ["r²SCAN+rVV10 single point, 13 runs (7 atoms, 128 k-points): 15 to 27 s each on 4 vCPUs (AMD EPYC), summing to 4.9 min.", "r²SCAN+rVV10 single point, 38 runs (14 atoms, 64 k-points): 11 to 23 s each on 16 vCPUs (AMD EPYC), summing to 10 min.", "r²SCAN DFPT permittivity and Born charges with their ground state (7 atoms, 5×5×5 k-mesh, further k-points of its own for the field's response): 23 s on 16 vCPUs (AMD EPYC).", "phonopy, phonon spectrum and thermal properties from given force constants (7 atoms): 2 s on 4 vCPUs (AMD EPYC).", "phonopy, phonon density of states from given force constants (7 atoms): 2 s on 4 vCPUs (AMD EPYC).", "phonopy, phonon dispersion from given force constants (7 atoms): 2 s on 4 vCPUs (AMD EPYC).", "Together these used 3.2 vCPU-hours."]}}